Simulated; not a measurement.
{"formula": "RbCaMnCl5", "space_group": "C2/c", "property": "electric field gradients and quadrupole couplings", "method": {"name": "r²SCAN+U+rVV10 (U = 1.7 eV on Mn)", "program": "dft", "known_error": "In our tests on 74 crystals, none a known magnet or with a U, 83 quadrupole couplings lay typically 10% from the measured ones, but small ones can be far off, and in four salts with nearly degenerate d orbitals Fe's Mössbauer splittings were mostly 1.6 to 3 times too large."}, "notes": ["The gradients are for atoms at rest. Vzz is the tensor's principal value of largest size. A coupling is the size of eQVzz/h, for the isotope's tabulated quadrupole moment Q (Stone, IAEA, INDC(NDS)-0833, 2021). A site's number counts its element's sites in the structure's order.", "The gradients are those of the magnetic state, whose order, uneven filling of the orbitals or slight distortion can give a site a gradient or an asymmetry that the structure's symmetry forbids. Where it makes a site's atoms differ, the largest is given. An NQR line leaves out the hyperfine field of that order, which would split it.", "The remaining notes are on the crystal's structure and ground state.", "In our tests on five chlorides and bromides, the gap in r²SCAN with a U was up to 1.5 eV too narrow.", "r²SCAN+U+rVV10 can choose the wrong magnetic order, or give one to a crystal that really has none."], "caution": "Some of these results are doubtful; see the notes after them.", "values": {"sites": {"Rb": {"Vzz_1e21_V_per_m2": 4.5, "asymmetry": 0.03, "isotope": "87Rb", "quadrupole_coupling_size_MHz": 14.5, "highest_NQR_line_MHz": 7.27}, "Ca": {"Vzz_1e21_V_per_m2": -2.89, "asymmetry": 0.15, "isotope": "43Ca", "quadrupole_coupling_size_MHz": 2.85, "highest_NQR_line_MHz": 0.609}, "Mn": {"Vzz_1e21_V_per_m2": 1.84, "asymmetry": 0.9, "isotope": "55Mn", "quadrupole_coupling_size_MHz": 14.7, "highest_NQR_line_MHz": 3.95}, "Cl1": {"Vzz_1e21_V_per_m2": 2.66, "asymmetry": 0.72, "Vzz_axis": "at 24° to its shortest bond (to Ca)", "isotope": "35Cl", "quadrupole_coupling_size_MHz": 5.25, "highest_NQR_line_MHz": 2.84}, "Cl2": {"Vzz_1e21_V_per_m2": 6.68, "asymmetry": 0.26, "Vzz_axis": "towards a neighbouring Mn", "isotope": "35Cl", "quadrupole_coupling_size_MHz": 13.2, "highest_NQR_line_MHz": 6.68}, "Cl3": {"Vzz_1e21_V_per_m2": 6.88, "asymmetry": 0.16, "Vzz_axis": "towards a neighbouring Mn", "isotope": "35Cl", "quadrupole_coupling_size_MHz": 13.6, "highest_NQR_line_MHz": 6.83}}}, "structure": {"cell": {"a": 8.853, "b": 12.116, "c": 9.656, "beta": 111.88}, "sites": [["Rb", "4e", 0, 0.3462, 0.25], ["Ca", "4a", 0, 0, 0], ["Mn", "4e", 0, 0.684, 0.25], ["Cl", "4e", 0, 0.0844, 0.25], ["Cl", "8f", 0.116, 0.2062, 0.6126], ["Cl", "8f", 0.1817, 0.4305, 0.9409]], "relaxed_in": "r²SCAN+U+rVV10 (U = 1.7 eV on Mn)", "starting_structure": "a calculated one from the Alexandria database"}, "ground_state": {"method": "r²SCAN+U+rVV10", "program": "dft", "energy_above_hull_meV_per_atom": 55, "magnetic_order": "ferromagnetic", "kind_of_order_is_decided_in_this_method": false}, "notes_on_the_results": {"notes": ["By Löwdin's projections, Cl1's p orbital along the axis of Vzz holds 1.82 electrons, and the two across it 1.89 each on average; Cl2's p orbital along the axis of Vzz holds 1.82 electrons, and the two across it 1.92 each on average; Cl3's p orbital along the axis of Vzz holds 1.81 electrons, and the two across it 1.92 each on average. These counts move charge from anions to cations, so they compare only between sites with like neighbours, and to about 0.03 electron. In our tests an imbalance of under 0.2 electron followed the gradient poorly.", "Where the asymmetry is near 1, Vzz's sign and axis say little.", "The remaining notes are on the crystal's structure and ground state.", "The magnetic order is undecided, since the lowest states are too close to rank with confidence.", "The gap depends on the order: in r²SCAN+U+rVV10 and on the same k-points, another state, with opposed spins and no net moment, has a gap that is 0.25 eV wider."]}, "run_times": {"this_property": ["r²SCAN+U+rVV10 single point with electric field gradients (16 atoms, 96 k-points, spin-polarised): 53 s on 16 vCPUs (Intel Xeon).", "r²SCAN+U+rVV10 single point (16 atoms, 96 k-points, spin-polarised): 51 s on 16 vCPUs (Intel Xeon).", "Together these used 28 vCPU-minutes."]}}